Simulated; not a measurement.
{"formula": "Sc8Hf", "space_group": "I4/mmm", "property": "relaxed structure and formation energy", "method": {"name": "r²SCAN", "program": "dft", "known_error": "On alloys and other crystals with few anions or none in our tests, it missed measured formation enthalpies by 0.05 eV per atom and volumes by 1.5% on average. Its competing phases and elements may have used any of our builds. Put on one zero, their energies agreed within 0.13 meV per atom in nine of ten, but about one magnetic run in fifty ended in another state."}, "notes": ["A learned potential took the relaxation's first steps, and DFT finished it. No distortion of lower symmetry was looked for, except any that an order of spins or orbitals brings, so the crystal may be unstable against one.", "The values with spin–orbit coupling rest on a further run, with no atom moved and the spins started along c. All the others leave it out.", "The hull is built from a list of measured and predicted phases of these elements, in the same method. Most of those were relaxed by a learned potential and then loosely by DFT, which in a few left the potential's cell as it was.", "In our tests the cohesive energies of 22 transition metals missed by 0.4 eV per atom on average, and a compound carries its elements' errors in proportion.", "The states at the Fermi level are averaged over about 0.1 eV.", "A label such as Sc1 counts that element's sites, in the structure's order.", "The formation energy is relative to hcp Sc (ferromagnetic in r²SCAN, unlike the real metal; the moments lower that metal by about 40 meV per Sc atom) and hcp Hf.", "Our list of phases has no other structure of this formula, so none was compared."], "caution": "Some of these results are doubtful; see the notes after them.", "structure": {"cell": {"a": 9.816, "c": 4.621}, "sites": [["Sc", "8h", 0.3391, 0.3391, 0], ["Sc", "8i", 0.3288, 0, 0], ["Hf", "2a", 0, 0, 0]], "relaxed_in": "r²SCAN", "before_relaxation": {"source": "a calculated one from the Alexandria database", "space_group": "I4/mmm", "cell": {"a": 9.751, "c": 4.566}, "sites": [["Sc", "8h", 0.3385, 0.3385, 0], ["Sc", "8i", 0.328, 0, 0], ["Hf", "2a", 0, 0, 0]]}}, "values": {"formation_energy_eV_per_atom": 0.086, "energy_above_hull_meV_per_atom": 87, "cohesive_energy_eV_per_atom": 4.2, "band_gap_eV": 0.0, "states_at_fermi_level_per_eV_per_atom": 1.3, "unenhanced_sommerfeld_coefficient_mJ_per_K2_per_mol_of_atoms": 3.07, "density_g_per_cm3": 4.01, "volume_Å3_per_atom": 24.74, "magnetic_order": "antiferromagnetic", "kind_of_order_is_decided_in_this_method": true, "net_moment_μB_per_formula_unit": 0.0, "formation_energy_with_spin_orbit_eV_per_atom": 0.085, "band_gap_with_spin_orbit_eV": 0.0, "states_at_fermi_level_with_spin_orbit_per_eV_per_atom": 1.3, "dimensions_of_bonding": 3, "is_polar": false, "nearest_neighbours_Å": {"Sc–Sc": 3.16, "Sc–Hf": 3.21}, "neighbours": {"Sc1": "10 Sc at 3.16 to 3.38 Å and 2 Hf at 3.21 Å [cuboctahedron]", "Sc2": "1 Hf at 3.23 Å and 11 Sc at 3.25 to 3.36 Å [cuboctahedron]", "Hf": "12 Sc (8 at 3.21 and 4 at 3.23 Å) [cuboctahedron]"}, "lowest_mixture_of_other_formulas": [{"formula": "Sc", "share_of_atoms": 0.867}, {"formula": "ScHf5", "space_group": "P-62m", "share_of_atoms": 0.133, "formation_energy_eV_per_atom": -0.006, "structure_is_from": "the Materials Project"}], "energy_above_that_mixture_meV_per_atom": 87}, "notes_on_the_results": {"notes": ["The relaxed crystal is itself among the listed phases, one from Alexandria.", "DFT often gives a metal weak moments that the real one lacks, so this one's may not be real."]}, "run_times": {"relaxation_and_ground_state": ["The learned potential PET-MAD, first guess at the structure, which DFT may not use (9 atoms): 19 s on 4 vCPUs (AMD EPYC).", "r²SCAN single point, 10 runs (9 atoms): from 10 s (192 k-points, light settings) to 23 s (192 k-points, spin-polarised, light settings) on 4 vCPUs (AMD EPYC), summing to 2.8 min.", "r²SCAN single point, 5 runs (spin-polarised): from 14 s (18 atoms, 96 k-points, light settings) to 36 s (18 atoms, 192 k-points) on 16 vCPUs (AMD EPYC), summing to 1.8 min.", "r²SCAN relaxation, 5 runs (spin-polarised): from 27 s (9 atoms, 160 k-points, 5 steps) to 43 s (18 atoms, 80 k-points, 4 steps) on 16 vCPUs (AMD EPYC), summing to 2.8 min.", "r²SCAN single point with band energies (18 atoms, 192 k-points, bands at 72 k-points, spin-polarised): 62 s on 16 vCPUs (AMD EPYC).", "r²SCAN single point with density of states (18 atoms, 63 k-points, 504-point k-mesh for the density of states, spin-polarised): 23 s on 16 vCPUs (AMD EPYC).", "r²SCAN+SOC single point with density of states (18 atoms, 63 k-points, 504-point k-mesh for the density of states): 2.0 min on 16 vCPUs (AMD EPYC).", "Together these used 2.3 vCPU-hours."]}}